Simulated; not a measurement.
{"material": "amorphous Si₉₃O₇ at 2.376 g/cm³", "nominal_atomic_percent": {"O": 7.0, "Si": 93.0}, "how_its_cells_were_made": "Learned potentials (NEPs) cooled 6 melts of about 100 atoms (starting temperature 1900 to 2200 K) at 3.3 to 14 K/ps, at the stated density. Of several coolings of each, the amorphous one of lowest energy was annealed by the learned potential PET-MAD. The amorphous ones were 6 from NEP89. VASP, in r²SCAN+rVV10 without spin, then relaxed each glass's atoms at 0 K. Springs hindered gas molecules from forming while it was hot. The density is an input. So fast a quench leaves far more dangling bonds than a real film has, and the composition may really crystallise or unmix.", "cell": "Number 3 of 6. One cell's values scatter about the glass's.", "atoms_in_the_cell": {"O": 7, "Si": 93}, "structure": {"method": "A learned potential's quench, last relaxed in r²SCAN+rVV10 by our DFT code.", "cubic_cell_side_angstrom": 12.394, "positions_angstrom": {"O": [[4.4, 3.7, 1.56], [2.93, 3.29, 11.8], [3.85, 2.81, 9.36], [7.27, 1.03, 1.41], [1.95, 4.51, 9.62], [5.22, 4.55, 11.63], [1.51, 1.88, 10.22]], "Si": [[9.44, 10.15, 0.46], [0.65, 7.63, 9.39], [10.42, 6.76, 0.24], [9.03, 1.16, 6.24], [0.9, 6.48, 5.38], [3.67, 4.96, 4.81], [7.82, 11.64, 5.92], [12.32, 5.0, 6.88], [9.28, 4.02, 3.44], [1.17, 5.47, 1.58], [1.14, 3.04, 6.44], [0.47, 9.05, 2.42], [11.86, 6.94, 2.06], [11.92, 8.38, 5.52], [6.08, 5.87, 11.11], [6.97, 3.17, 8.49], [2.57, 7.7, 10.81], [3.42, 11.63, 10.18], [11.09, 10.81, 7.77], [8.96, 7.96, 9.96], [11.58, 12.21, 3.93], [2.65, 11.7, 4.74], [7.71, 9.12, 11.67], [6.38, 10.75, 10.61], [5.21, 0.33, 11.31], [4.38, 0.89, 5.37], [11.5, 10.1, 11.7], [11.13, 4.41, 9.95], [7.19, 11.01, 3.72], [7.85, 4.41, 6.72], [0.73, 2.83, 4.18], [7.98, 2.86, 5.0], [0.13, 1.4, 7.69], [8.15, 11.7, 9.39], [8.4, 6.6, 1.51], [3.08, 6.67, 6.26], [10.66, 0.86, 1.98], [3.91, 4.35, 0.15], [1.44, 0.38, 9.44], [2.81, 9.82, 11.69], [10.65, 4.48, 12.17], [4.67, 3.54, 8.13], [4.15, 10.68, 8.18], [8.52, 7.79, 3.64], [5.17, 6.14, 3.46], [4.63, 7.22, 9.83], [3.53, 2.99, 6.16], [7.63, 8.35, 8.07], [3.48, 8.73, 5.23], [9.4, 5.77, 9.29], [11.3, 9.95, 3.83], [4.59, 5.96, 7.91], [6.21, 0.42, 2.49], [12.34, 3.58, 1.02], [11.19, 2.92, 2.93], [6.58, 7.43, 0.38], [9.94, 5.39, 7.03], [2.42, 10.26, 6.67], [1.94, 0.08, 1.31], [2.55, 9.68, 3.34], [8.6, 3.42, 12.12], [7.71, 4.51, 10.21], [6.71, 6.48, 6.87], [11.18, 0.24, 6.21], [3.92, 9.79, 1.42], [8.55, 1.46, 8.5], [10.35, 6.11, 3.73], [4.59, 7.53, 1.59], [11.91, 11.49, 9.88], [8.65, 1.24, 0.59], [9.13, 9.92, 2.84], [1.65, 4.93, 3.74], [5.64, 9.15, 9.07], [5.58, 11.65, 6.6], [11.17, 8.07, 10.76], [0.97, 10.38, 0.6], [0.43, 9.24, 7.5], [4.4, 12.09, 1.08], [0.62, 5.33, 9.06], [8.81, 10.27, 7.55], [9.2, 12.06, 11.48], [5.7, 4.01, 2.57], [6.5, 7.52, 4.81], [0.1, 1.31, 0.47], [5.61, 9.75, 5.01], [1.3, 0.66, 3.49], [9.88, 7.3, 5.65], [7.83, 4.36, 1.66], [2.54, 3.12, 10.24], [5.94, 2.13, 4.01], [11.11, 0.91, 11.03], [10.76, 2.23, 9.16], [2.88, 6.42, 0.37]]}}, "density": {"method": "It's an input.", "g_per_cm3": 2.38}, "pressure": {"method": "The static pressure at that density, in r²SCAN+rVV10 by our DFT code.", "known_error": "It was within 1.5 GPa of VASP's in 19 films. It depends on the quench, and isn't a prediction of a deposited film's stress.", "gpa": 1.9}, "thermal_conductivity": {"method": "Calculated by the harmonic theory of Allen and Feldman, in r²SCAN+rVV10 without spin, by our plane-wave PAW DFT code. That relaxed the cell's atoms again at its volume, to 0.003 eV/Å, and found its force constants by perturbation theory, at 500 eV and the k-point (¼, ¼, ¼). They were interpolated to 4×4×4 wavevectors, with the long-ranged forces of the Born charges. A mode's diffusivity sums its couplings to the others by the heat flux, and we gave that sum's delta function a Gaussian's standard deviation of 1.1 meV, which is four spacings of the lower half of the modes. The modes have Bose–Einstein statistics, and the structure is frozen at every temperature. Anharmonicity, the long free paths of sound waves, any electrons' heat and a film's interfaces are left out.", "known_error": "It failed its check, and can read far too low. For 17 films of silicon nitride, silicon and carbon at room temperature, it gave a median 0.7 of the measured value, and 0.4 to 1.0 for eight in ten. It told them apart no better than one constant does. Hydrogenated silicon came out at a third of the measured value, and a bulk diamond-like carbon at under a tenth. Three carbon films read 0.8 to 1.5 at room temperature, and 0.4 to 0.9 at 100 K.", "cautions": ["Some of these results are doubtful; see the notes after them."], "at_300_k_w_per_m_k": 0.776, "along_x_y_and_z_at_300_k_w_per_m_k": [0.806, 0.768, 0.753], "by_temperature_w_per_m_k": {"100 K": 0.462, "150 K": 0.61, "200 K": 0.694, "250 K": 0.744, "300 K": 0.776, "400 K": 0.81, "500 K": 0.827, "600 K": 0.837}, "notes_on_the_results": {"cautions": ["In this cell, halving or doubling the Gaussian changes the value at 100 K by 14%."]}}, "dielectric_response": {"method": "Perturbation theory in r²SCAN+rVV10 by our DFT code, on a shifted 2×2×2 mesh, with the ions' part from the harmonic modes at Γ. One soft mode can dominate that part in a cell.", "known_error": "These weren't checked against measurements, and defect levels in a quenched cell's gap can inflate them. In 16 cells the electronic constant was a median 7% above that of a method in VASP, and the static one 11%.", "electronic_dielectric_constant": 17.3, "static_dielectric_constant": 18.4, "mean_born_charges_e": {"O": -2.76, "Si": 0.21}}, "run_times": ["r²SCAN+rVV10 relaxation, perturbation theory with a field and Allen–Feldman sums in our DFT code (100 atoms): 1,791 s on 16 vCPUs (AMD EPYC)."]}